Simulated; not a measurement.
{"formula": "K3SnSe3", "space_group": "P2_1/c", "property": "Bader charges", "method": {"name": "r²SCAN+rVV10, with Bader's analysis of the density", "program": "our DFT code", "known_error": "In our tests on over 100 crystals, our DFT code's and VASP's mean charges of an element differed by 0.01 e in the median, and by about 0.3 e at most, in perchlorates, where our DFT code's match a calculation with all the electrons."}, "notes": ["A Bader charge is not an oxidation state: in a salt it's usually smaller, and in an alloy it also counts how the atoms share the space.", "Our own script averages the atoms' charges, and gives any maximum of the density on a bond between two like atoms of a non-metal or metalloid to those atoms.", "The values leave out spin–orbit coupling.", "The remaining notes are on the crystal's structure and ground state.", "The gap in r²SCAN+rVV10 is typically 20 to 30% too narrow, by our tests."], "caution": "The crystal's structure or ground state is in some doubt; see the notes after the results.", "values": {"mean_charges_e": {"K": 0.81, "Sn": 0.93, "Se": -1.12}, "mean_basin_volumes_Å3": {"K": 22.9, "Sn": 23.3, "Se": 45.4}}, "structure": {"cell": {"a": 9.016, "b": 12.736, "c": 8.868, "beta": 115.48}, "sites": [["K", "4e", -0.0001, 0.1632, 0.0144], ["K", "4e", 0.2267, 0.5692, 0.2112], ["K", "4e", 0.4376, 0.2112, 0.8138], ["Sn", "4e", 0.3402, 0.5078, 0.8705], ["Se", "4e", 0.1699, 0.1296, 0.4312], ["Se", "4e", 0.2426, 0.6928, 0.8781], ["Se", "4e", 0.3457, 0.0301, 0.0933]], "relaxed_in": "r²SCAN+rVV10", "starting_structure": "a calculated one from the Materials Project"}, "ground_state": {"method": "r²SCAN+rVV10", "program": "our DFT code", "energy_above_hull_meV_per_atom": 0, "magnetic_order": "none"}, "notes_on_the_results": {"notes": ["The remaining notes are on the crystal's structure and ground state.", "Learned potentials relaxed some other structures of this formula and put them higher, and DFT didn't calculate them, so one may still be lower."]}, "run_times": {"this_property": ["Our DFT code, r²SCAN+rVV10 single point with Bader charges (28 atoms, 48 k-points): 43 s on 16 vCPUs (AMD EPYC)."]}}